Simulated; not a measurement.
{"formula": "K2SrGaBr5", "space_group": "Cmc2_1", "property": "orbital make-up of the electronic states", "method": {"name": "r²SCAN+rVV10, with Löwdin's projections of the states", "program": "our DFT code", "known_error": "In our tests on 61 crystals, our DFT code and VASP agreed within 0.05 eV on a centre and 1 point on a share nine times in ten, but another choice of orbitals often changes a share by 10 to 60% of itself, and typically moves a centre by 0.1 eV, or by 0.3 for an early metal's d and 0.7 for a metal's p."}, "notes": ["Our DFT code projects the states on free atoms' orbitals, made orthogonal by Löwdin's method, and our own script averages over energy, so counts and shares are approximate.", "A shell's centre is the mean energy of the middle 80% of its filled states, over all its element's atoms, and its marks are the means around their 10% and 90% points. Its count includes its share of the bonds, so a formally empty shell has one too.", "Energies are from the valence-band top, and states are counted down to −17 eV. A shell may have gaps between its marks, so its centre is a mean and needn't be a level. Weight in a distant band can pull a mark far out, and the centre too.", "The shares of the highest filled and the lowest empty state are means over any states that are degenerate with them. Those within 0.3 eV can differ, since a flatter band nearby can outweigh that state.", "The rest of the states lies in shells that aren't named, such as most elements' outer s, or in no orbital, as between the atoms. Most metals' empty p shells aren't projected on, so their neighbours' counts and shares take in part of that weight.", "The empty d shell of Sr is projected on for the shares, and not for the counts.", "The d shell of Sr is wide enough to take in part of the neighbours' states, so its weight in the filled states can be too high.", "These states are calculated without spin–orbit coupling, which would split Br 4p.", "The remaining notes are on the crystal's structure and ground state.", "The gap of a halide in r²SCAN+rVV10 is typically 25 to 35% too narrow, by our tests."], "values": {"filled_shells": {"K 3p": {"electrons_per_atom": 6.0, "centre_eV": -13.42, "lower_mark_eV": -13.6, "upper_mark_eV": -13.3}, "Ga 4s": {"electrons_per_atom": 1.9, "centre_eV": -3.31, "lower_mark_eV": -5.0, "upper_mark_eV": -0.2}, "Ga 4p": {"electrons_per_atom": 0.9, "centre_eV": null, "lower_mark_eV": null, "upper_mark_eV": -2.1}, "Br 4p": {"electrons_per_atom": 5.7, "centre_eV": -2.51, "lower_mark_eV": -3.3, "upper_mark_eV": -1.7}}, "shares_within_0.3_eV_of_the_valence_band_top_percent": {"Br 4p": 61, "Ga 4s": 35, "Sr 4d": 1, "Ga 4p": 1, "the rest": 2}, "shares_within_0.3_eV_of_the_conduction_band_bottom_percent": {"Ga 4p": 73, "Br 4p": 14, "Sr 4d": 2, "the rest": 11}, "shares_of_the_highest_filled_state_percent": {"Br 4p": 63, "Ga 4s": 35, "Sr 4d": 1, "the rest": 1}, "shares_of_the_lowest_empty_state_percent": {"Ga 4p": 76, "Br 4p": 13, "Sr 4d": 1, "the rest": 10}}, "structure": {"cell": {"a": 4.486, "b": 19.102, "c": 14.753}, "sites": [["K", "4a", 0, 0.0838, 0], ["K", "4a", 0, 0.1301, 0.3574], ["Sr", "4a", 0, 0.2283, 0.628], ["Ga", "4a", 0, 0.4553, 0.2084], ["Br", "4a", 0, 0.0772, 0.5802], ["Br", "4a", 0, 0.2575, 0.9861], ["Br", "4a", 0, 0.2942, 0.2644], ["Br", "4a", 0, 0.383, 0.6658], ["Br", "4a", 0, 0.4956, 0.8929]], "relaxed_in": "r²SCAN+rVV10", "starting_structure": "a calculated one from the Alexandria database"}, "ground_state": {"method": "r²SCAN+rVV10", "program": "our DFT code", "energy_above_hull_meV_per_atom": 114, "magnetic_order": "none"}, "notes_on_the_results": {"notes": ["Part of Ga 4p lies far down, among the s bands, which pull its lower mark down to −14.6 eV, and can pull its centre too, which comes out at −4.30 eV, so neither is given as a value.", "The highest energy at which K 3p holds most of the states is −13.16 eV, and the next band begins 8.05 eV above that."]}, "run_times": {"this_property": ["Our DFT code, r²SCAN+rVV10 single point with density of states, 2 runs (18 atoms, 108 k-points, 676-point k-mesh for the density of states): 3.2 to 4.5 min each on 16 vCPUs (Intel Xeon).", "Of these, the runs added for the analysis of the shells (methods run: r²SCAN+rVV10) used 71 vCPU-minutes.", "Of these, the runs added for the analysis of the band edges (methods run: r²SCAN+rVV10) used 51 vCPU-minutes.", "A calculation may also rest on runs that weren't added for it."]}}